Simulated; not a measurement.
{"formula": "Sr2Ag2F7", "space_group": "C2/m", "property": "orbital make-up of the electronic states", "method": {"name": "r²SCAN, with Löwdin's projections of the states", "program": "our DFT code", "known_error": "In our tests on 61 crystals, our DFT code and VASP agreed within 0.05 eV on a centre and 1 point on a share nine times in ten, but another choice of orbitals often changes a share by 10 to 60% of itself, and typically moves a centre by 0.1 eV, or by 0.3 for an early metal's d and 0.7 for a metal's p."}, "notes": ["Our DFT code projects the states on free atoms' orbitals, made orthogonal by Löwdin's method, and our own script averages over energy, so counts and shares are approximate.", "A shell's centre is the mean energy of the middle 80% of its filled states, over all its element's atoms, and its marks are the means around their 10% and 90% points. Its count includes its share of the bonds, so a formally empty shell has one too.", "What a shell has below the lowest energy that is counted, as in the 2s bands of N, O and F, is left out, so its count can be short.", "Energies are from the valence-band top, and states are counted down to −12 eV. A shell may have gaps between its marks, so its centre is a mean and needn't be a level. Weight in a distant band can pull a mark far out, and the centre too.", "The shares of the highest filled and the lowest empty state are means over any states that are degenerate with them. Those within 0.3 eV can differ, since a flatter band nearby can outweigh that state.", "The rest of the states lies in shells that aren't named, such as most elements' outer s, or in no orbital, as between the atoms. Most metals' empty p shells aren't projected on, so their neighbours' counts and shares take in part of that weight.", "The empty d shell of Sr is projected on for the shares, and not for the counts.", "The d shell of Sr is wide enough to take in part of the neighbours' states, so its weight in the filled states can be too high.", "The remaining notes are on the crystal's structure and ground state.", "r²SCAN can choose the wrong magnetic order, or give one to a crystal that really has none."], "caution": "The crystal's structure or ground state is in some doubt; see the notes after the results.", "values": {"filled_shells": {"Ag 4d": {"electrons_per_atom": 9.6, "centre_eV": -1.69, "lower_mark_eV": -4.0, "upper_mark_eV": -0.6}, "F 2p": {"electrons_per_atom": 5.7, "centre_eV": -3.2, "lower_mark_eV": -4.2, "upper_mark_eV": -1.6}}, "shares_within_0.3_eV_of_the_valence_band_top_percent": {"Ag 4d": 66, "F 2p": 31, "Sr 4d": 1, "the rest": 3}, "shares_within_0.3_eV_of_the_conduction_band_bottom_percent": {"Ag 4d": 62, "F 2p": 33, "Sr 4d": 1, "the rest": 4}, "shares_of_the_highest_filled_state_percent": {"Ag 4d": 60, "F 2p": 37, "Sr 4d": 1, "the rest": 2}, "shares_of_the_lowest_empty_state_percent": {"Ag 4d": 62, "F 2p": 32, "Sr 4d": 1, "the rest": 5}}, "structure": {"cell": {"a": 7.189, "b": 11.133, "c": 5.803, "beta": 101.85}, "sites": [["Ag", "4i", 0.2517, 0, 0.372], ["Sr", "4g", 0, 0.3177, 0], ["F", "2c", 0, 0, 0.5], ["F", "4i", 0.4647, 0, 0.7518], ["F", "8j", 0.2343, 0.1836, 0.2026]], "relaxed_in": "r²SCAN", "starting_structure": "a calculated one from the Alexandria database"}, "ground_state": {"method": "r²SCAN", "program": "our DFT code", "energy_above_hull_meV_per_atom": 161, "magnetic_order": "antiferromagnetic"}, "notes_on_the_results": {"notes": ["The remaining notes are on the crystal's structure and ground state.", "Where a spin is spread over several atoms, as here, the gap in r²SCAN was typically about half of HSE06's in our tests."]}, "run_times": {"this_property": ["Our DFT code, r²SCAN single point with density of states, 2 runs (22 atoms, 80 k-points, 480-point k-mesh for the density of states, spin-polarised): 2.1 to 2.2 min each on 16 vCPUs (AMD EPYC).", "Of these, the runs added for the analysis of the shells (methods run: r²SCAN) used 35 vCPU-minutes.", "Of these, the runs added for the analysis of the band edges (methods run: r²SCAN) used 34 vCPU-minutes.", "A calculation may also rest on runs that weren't added for it."]}}